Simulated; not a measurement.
{"material": "amorphous Nb₄₉Ta₃₁Zr₂₀ oxide", "family": "optical oxide films and glasses", "design": {"base": "Nb", "second": "Ta", "second_percent": 31, "third": "Zr", "third_percent": 20, "fourth": null, "fourth_percent": 0}, "nominal_atomic_percent": {"Nb": 14.41, "O": 70.59, "Ta": 9.12, "Zr": 5.88}, "method": "One cell of this glass, which learned potentials quenched from the melt and DFT then relaxed. One cell's values scatter about the glass's. Springs kept the hot anions from pairing. So fast a quench leaves more disorder than a real glass has, and the composition may really crystallise or unmix. VASP then calculated the cells in r²SCAN+rVV10 at one k-point, without spin. A cell counts as relaxed if no force is over 0.15 eV/Å. A learned potential proposes how the ions follow a strain or a field, and directions in which it slides are pinned. That can leave one cell's modulus a fifth too high. The moduli are Voigt's averages, an upper bound. Neighbours are counted within 1.32 times the cation's usual distance to its three nearest anions, and their means are over the cations. The mean bond length averages each kind of bond's median. The formation energy is from the elements' crystals and molecules, whose runs had their own cutoff and k-meshes, with no correction. The electrons' responses are plain r²SCAN's. The spectrum is of independent electrons on a finer mesh, with the empty bands raised by HSE06's shift. Tauc's line is fitted where α is 30,000 to 200,000 per cm, and no gap is given where it ends well below the cells' lowest transitions. The index is at 633 nm, from ε∞ in a finite field, with that spectrum's dispersion.", "check_against_measurements": {"summary": "Against measurements on dense films and bulk glasses of oxides and oxynitrides, this method's mean error, and its root-mean-square error in a change, were: density 1% low and 5% (45 cases); Young's modulus 18% low and 21% (29 cases); index 1% high and 3% (34 cases); dielectric constant κ 3% low and 37% (76 cases); Tauc gap 13% low and 23% (31 cases, and 1 with no value). Over amorphous materials of all sorts, they were 1% high and 2% for 50 bond lengths, and 1% high and 13% for 53 coordination numbers. No formation energy or thermal conductivity was compared.", "properties": {"density": {"bar": "met", "least_change_taken_as_resolved": "12%"}, "Young's modulus": {"bar": "missed, with an error in a change of 21% (23% among films), against a bar of 11% and 64% for predicting no change", "least_change_taken_as_resolved": "26%"}, "refractive index": {"bar": "missed, with an error in a change of 4.1% among films, against a bar of 3.5% and 19% for predicting no change", "least_change_taken_as_resolved": "7%"}, "dielectric constant κ": {"bar": "missed, with an error in a change of 37% (45% among films), against a bar of 15% and 90% for predicting no change", "least_change_taken_as_resolved": "57%"}, "Tauc gap": {"bar": "missed, with an error in a change of 23%, against a bar of 9% and 39% for predicting no change", "least_change_taken_as_resolved": "26%"}, "mean bond length": {"bar": "missed, with an error in a change of 2.7% among films, against a bar of 2% and 22% for predicting no change", "least_change_taken_as_resolved": "4%"}, "mean coordination number": {"bar": "missed, with an error in a change of 13% (15% among films), against a bar of 10% and 69% for predicting no change", "least_change_taken_as_resolved": "17%"}}}, "atoms_in_the_cell": {"Nb": 15, "O": 72, "Ta": 9, "Zr": 6}, "density_g_per_cm3": 5.649, "youngs_modulus_gpa": 73.195, "mean_coordination": 5.8, "mean_bond_length_angstrom": 1.999, "formation_energy_ev_per_atom": -3.038, "static_dielectric_constant": 24.115, "refractive_index": 2.183, "tauc_gap_ev": 4.227, "bulk_modulus_gpa": 62.985, "shear_modulus_gpa": 28.016, "electronic_dielectric_constant": 4.539, "hse06_gap_between_levels_at_gamma_ev": 3.897, "failures": [], "structure_from_the_learned_potential": {"cubic_cell_side_angstrom": 11.165, "positions_angstrom": {"Nb": [[1.359, 2.163, 9.17], [1.38, 9.759, 2.075], [4.433, 0.511, 8.047], [2.404, 4.783, 0.493], [3.147, 0.352, 4.489], [5.174, 9.591, 2.132], [7.568, 3.848, 1.779], [6.606, 7.263, 8.427], [10.467, 10.636, 5.711], [10.025, 4.842, 9.342], [0.474, 7.383, 4.306], [6.157, 4.755, 4.696], [10.681, 4.231, 2.585], [3.513, 8.574, 6.491], [10.845, 10.793, 10.794]], "O": [[9.487, 6.93, 8.847], [6.169, 10.619, 6.929], [4.012, 0.814, 6.15], [2.467, 2.158, 4.857], [3.917, 1.024, 2.855], [6.998, 0.698, 4.768], [10.974, 6.86, 6.218], [6.098, 2.608, 10.066], [4.619, 5.185, 5.649], [6.977, 3.944, 6.251], [8.427, 4.347, 8.708], [4.241, 4.836, 10.809], [3.291, 6.007, 1.672], [6.994, 6.419, 4.128], [0.265, 5.26, 8.114], [8.083, 8.948, 5.275], [7.503, 6.794, 6.914], [3.624, 9.983, 7.753], [1.092, 7.973, 2.575], [5.683, 10.676, 0.782], [2.42, 7.411, 7.865], [7.296, 7.588, 10.236], [8.483, 0.267, 9.905], [8.137, 2.884, 0.366], [8.047, 0.346, 1.581], [2.015, 6.02, 10.311], [9.966, 9.065, 10.568], [5.112, 8.522, 5.618], [3.051, 1.0, 9.12], [9.008, 5.075, 2.34], [8.558, 7.767, 1.567], [2.198, 3.166, 10.42], [8.897, 0.261, 6.681], [0.064, 9.274, 4.637], [10.451, 9.457, 7.177], [3.059, 4.956, 7.717], [5.972, 0.176, 9.251], [9.96, 2.903, 5.946], [1.681, 2.637, 7.401], [3.113, 3.402, 1.813], [3.311, 9.444, 1.94], [5.832, 5.534, 8.753], [6.834, 5.295, 0.709], [6.066, 2.312, 1.624], [0.604, 0.745, 5.966], [10.854, 3.151, 9.51], [4.703, 7.318, 10.717], [7.883, 9.102, 8.164], [4.877, 10.369, 3.972], [0.356, 0.471, 9.276], [7.443, 3.398, 3.886], [10.623, 10.229, 1.845], [1.581, 11.134, 3.304], [4.869, 3.025, 4.576], [5.619, 7.733, 1.989], [1.375, 10.176, 0.181], [0.296, 5.605, 3.626], [2.706, 9.81, 5.322], [6.989, 9.463, 3.181], [9.667, 7.367, 4.047], [4.733, 2.644, 7.688], [1.58, 4.43, 5.698], [4.89, 7.804, 8.081], [0.56, 4.372, 1.09], [7.39, 1.84, 7.614], [10.605, 1.192, 0.592], [5.531, 4.651, 2.711], [9.837, 5.772, 11.012], [0.376, 2.908, 3.705], [2.148, 7.184, 5.36], [9.416, 2.648, 2.516], [9.618, 0.393, 4.175]], "Ta": [[6.479, 10.114, 5.117], [0.608, 2.699, 5.54], [4.576, 2.77, 2.681], [1.523, 5.958, 6.932], [7.704, 11.03, 8.208], [9.011, 7.493, 10.902], [8.005, 7.812, 3.429], [5.096, 6.148, 0.951], [9.624, 0.76, 2.293]], "Zr": [[6.486, 3.531, 8.448], [9.323, 7.819, 7.046], [3.757, 6.267, 9.232], [8.034, 2.203, 5.651], [6.874, 1.115, 11.112], [3.595, 3.427, 6.23]]}}, "structure_relaxed_by_dft": {"cubic_cell_side_angstrom": 11.154, "positions_angstrom": {"Nb": [[1.381, 2.142, 9.157], [1.354, 9.764, 2.042], [4.455, 0.525, 8.031], [2.41, 4.749, 0.508], [3.132, 0.341, 4.463], [5.154, 9.598, 2.139], [7.572, 3.851, 1.781], [6.608, 7.258, 8.415], [10.468, 10.625, 5.71], [10.033, 4.812, 9.35], [0.476, 7.385, 4.281], [6.146, 4.768, 4.714], [10.676, 4.235, 2.58], [3.519, 8.554, 6.501], [10.768, 10.811, 10.758]], "O": [[9.401, 6.923, 8.829], [6.157, 10.651, 6.93], [3.97, 0.846, 6.161], [2.472, 2.168, 4.817], [3.961, 1.009, 2.856], [6.983, 0.698, 4.768], [10.968, 6.844, 6.194], [6.09, 2.612, 10.064], [4.588, 5.182, 5.628], [6.976, 3.949, 6.251], [8.436, 4.319, 8.699], [4.261, 4.817, 10.823], [3.282, 5.989, 1.691], [6.993, 6.412, 4.101], [0.252, 5.28, 8.117], [8.105, 8.947, 5.267], [7.474, 6.772, 6.879], [3.662, 9.968, 7.739], [1.078, 7.967, 2.542], [5.684, 10.672, 0.79], [2.416, 7.403, 7.859], [7.24, 7.604, 10.24], [8.527, 0.254, 9.904], [8.148, 2.892, 0.359], [8.043, 0.357, 1.591], [2.013, 5.999, 10.32], [9.956, 9.049, 10.555], [5.143, 8.52, 5.651], [3.068, 0.982, 9.116], [9.002, 5.092, 2.354], [8.54, 7.763, 1.547], [2.227, 3.147, 10.402], [8.907, 0.258, 6.678], [0.09, 9.266, 4.623], [10.445, 9.424, 7.158], [3.052, 4.947, 7.708], [6.005, 0.173, 9.261], [9.954, 2.895, 5.927], [1.695, 2.626, 7.382], [3.097, 3.383, 1.849], [3.292, 9.47, 1.954], [5.833, 5.528, 8.766], [6.846, 5.317, 0.733], [6.066, 2.319, 1.61], [0.634, 0.735, 5.954], [10.867, 3.13, 9.493], [4.651, 7.322, 10.732], [7.858, 9.087, 8.13], [4.864, 10.341, 3.998], [0.341, 0.467, 9.254], [7.41, 3.403, 3.881], [10.58, 10.225, 1.85], [1.575, 11.149, 3.286], [4.886, 3.014, 4.594], [5.61, 7.74, 2.0], [1.33, 10.186, 0.171], [0.3, 5.581, 3.637], [2.71, 9.803, 5.335], [6.977, 9.466, 3.19], [9.667, 7.357, 4.028], [4.747, 2.645, 7.691], [1.563, 4.419, 5.683], [4.876, 7.78, 8.085], [0.559, 4.347, 1.071], [7.386, 1.83, 7.601], [10.602, 1.215, 0.605], [5.505, 4.658, 2.708], [9.821, 5.759, 11.001], [0.359, 2.874, 3.674], [2.149, 7.168, 5.348], [9.377, 2.671, 2.52], [9.617, 0.402, 4.184]], "Ta": [[6.476, 10.089, 5.121], [0.618, 2.687, 5.52], [4.59, 2.779, 2.696], [1.523, 5.952, 6.919], [7.713, 11.018, 8.201], [8.982, 7.48, 10.855], [8.0, 7.806, 3.394], [5.085, 6.143, 0.975], [9.619, 0.782, 2.303]], "Zr": [[6.496, 3.54, 8.45], [9.298, 7.792, 6.993], [3.754, 6.257, 9.247], [8.024, 2.199, 5.634], [6.87, 1.119, 11.108], [3.587, 3.396, 6.235]]}}, "run_times": ["melt and quench on the learned potential PET-MAD-S 1.6 (with VASP's single points, to correct its pressure), 6 runs (102 atoms): 4,000 to 9,154 s each on 4 vCPUs (AMD EPYC, Intel Xeon).", "r²SCAN+rVV10 relaxation in VASP, 6 runs (102 atoms): 447 to 1,849 s each on 16 vCPUs (AMD EPYC, Intel Xeon).", "r²SCAN response to a field in VASP, 4 runs (102 atoms): 3,177 to 4,933 s each on 16 vCPUs (AMD EPYC, Intel Xeon).", "r²SCAN response to a field in VASP (again, by damped steps, as the Born charges had missed their sum rule), 2 runs (102 atoms): 4,996 to 6,195 s each on 16 vCPUs (AMD EPYC, Intel Xeon).", "r²SCAN+rVV10 force constants in VASP, 4 runs (102 atoms): 819 to 1,054 s each on 16 vCPUs (AMD EPYC).", "r²SCAN+rVV10 elastic constants in VASP, 6 runs (102 atoms): 1,000 to 3,512 s each on 16 vCPUs (AMD EPYC, Intel Xeon).", "HSE06 levels in VASP, 4 runs (102 atoms): 278 to 356 s each on 16 vCPUs (AMD EPYC, Intel Xeon).", "r²SCAN optical spectrum in VASP, 4 runs (102 atoms): 641 to 1,116 s each on 16 vCPUs (AMD EPYC, Intel Xeon)."]}